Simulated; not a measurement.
{"formula": "Th2C3", "space_group": "I-43d", "property": "Bader charges", "method": {"name": "r²SCAN, with Bader's analysis of the density", "program": "our DFT code", "known_error": "In our tests on over 100 crystals, our DFT code's and VASP's mean charges of an element differed by 0.01 e in the median, and by about 0.3 e at most, in perchlorates, where our DFT code's match a calculation with all the electrons."}, "notes": ["A Bader charge is not an oxidation state: in a salt it's usually smaller, and in an alloy it also counts how the atoms share the space.", "Our own script averages the atoms' charges, and gives any maximum of the density on a bond between two like atoms of a non-metal or metalloid to those atoms.", "Electrons between the atoms, as in an electride, count as an atom's unless the density has a maximum there.", "The values leave out spin–orbit coupling."], "structure": {"cell": {"a": 8.569}, "sites": [["Th", "16c", 0.0471, 0.0471, 0.0471], ["C", "24d", 0.2927, 0, 0.25]], "relaxed_in": "r²SCAN", "starting_structure": "a calculated one from the Materials Project"}, "values": {"mean_charges_e": {"Th": 1.88, "C": -1.25}, "mean_basin_volumes_Å3": {"Th": 20.6, "C": 12.5}}, "ground_state": {"method": "r²SCAN", "program": "our DFT code", "energy_above_hull_meV_per_atom": 22, "magnetic_order": "none"}, "run_times": {"this_property": ["Our DFT code, r²SCAN single point with Bader charges (20 atoms, 7×7×7 k-mesh): 29 s on 4 vCPUs (AMD EPYC)."]}}